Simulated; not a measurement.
{"formula": "P2Se2O9", "space_group": "Cc", "property": "vacancy", "of": {"defect": "O vacancy", "site": ["O", "4a", 0.4888, 0.1071, 0.3776], "charge": 0}, "method": {"name": "r²SCAN supercell, relaxed in a fixed cell", "program": "dft", "known_error": "In 25 pure metals the vacancy's energy was 0.3 eV from the measured one on average and up to 1.1 eV off, and O's in twelve oxides 0.8 eV and up to 1.9; no alloy or metallic compound was checked, and of magnetic compounds only two oxides, whose O vacancies were 0.3 and 0.9 eV too high."}, "notes": ["It is in a supercell of 78 atoms that repeats every 10.2 Å.", "In the compound the chemical potential of O is at most its element's, and wherever it is lower, the vacancy costs less by as much.", "Only the neutral defect was calculated, though in a crystal with a gap a charged one may cost less.", "An element's sites are numbered in the order in which the structure lists them.", "The remaining notes are on the crystal's structure and ground state.", "The gap in r²SCAN is typically 20 to 30% too narrow, by our tests."], "structure": {"cell": {"a": 5.175, "b": 13.237, "c": 9.312, "beta": 103.19}, "sites": [["P", "4a", 0, 0.0973, 0], ["P", "4a", 0.066, 0.1876, 0.5842], ["Se", "4a", 0.0278, 0.4627, 0.0449], ["Se", "4a", 0.2495, 0.1985, 0.2936], ["O", "4a", 0.01, 0.204, 0.9454], ["O", "4a", 0.0151, 0.1863, 0.4085], ["O", "4a", 0.0384, 0.2922, 0.6418], ["O", "4a", 0.0669, 0.0952, 0.1736], ["O", "4a", 0.1979, 0.027, 0.947], ["O", "4a", 0.2181, 0.4466, 0.4419], ["O", "4a", 0.3513, 0.1473, 0.6399], ["O", "4a", 0.3644, 0.3861, 0.1244], ["O", "4a", 0.4888, 0.1071, 0.3776]], "relaxed_in": "r²SCAN", "starting_structure": "a guess, made by putting other elements into another crystal's structure, and relaxing or resizing it with learned potentials"}, "values": {"formation_energy_with_its_atom_put_in_its_element_eV": 1.83, "the_same_with_no_atom_moved_eV": 2.06, "element_as": "O₂ molecules", "change_of_net_moment_muB": 0.0}, "ground_state": {"method": "r²SCAN", "program": "dft", "energy_above_hull_meV_per_atom": 36, "magnetic_order": "none"}, "notes_on_the_results": {"notes": ["Of the sites that DFT relaxed, the cheapest is O9.", "Relaxing moves the nearest atoms: 2 Se by 0.05 to 0.30 Å inwards.", "The crystal's gap in r²SCAN is 3.38 eV, and the vacancy leaves 2.0 empty states in it, about 1.6 eV above the valence band. Its filled levels lie in the valence band or near it, so any electrons that it frees lie that low, which doesn't rule out a deep donor.", "A learned potential (PET-OMat) gave DFT its first guess, and found no other low minimum by pushing the atoms around this vacancy. From the undistorted crystal, DFT reached the same energy. Further sites were relaxed only with that potential, which puts O2, O6, O5 and 5 more higher, though it can misrank them."]}, "run_times": {"this_property": ["The learned potential PET-OMat, relaxations of a supercell with a vacancy (77 atoms, 9 defect positions): 2.3 min on 16 vCPUs (AMD EPYC).", "r²SCAN relaxation in a fixed cell, 3 runs (9 k-points): from 36 s (78 atoms, 8 steps) to 50 s (77 atoms, 8 steps) on 16 vCPUs (AMD EPYC), summing to 2.1 min.", "r²SCAN single point, 6 runs (77 atoms): from 22 s (9 k-points) to 96 s (16 k-points) on 16 vCPUs, summing to 4.3 min.", "r²SCAN single point, 2 runs (26 atoms): 22 s (27 k-points) and 24 s (48 k-points) on 4 vCPUs (Intel Xeon).", "Together these used 2.4 vCPU-hours.", "Its runs, timed or not, include those on the perfect crystal, but not any shared ones behind its element's energy."]}}